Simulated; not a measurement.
{"formula": "LiTlFe2Br8", "space_group": "C2/m", "property": "effective masses", "method": {"name": "r²SCAN+U+rVV10 without spin–orbit coupling or phonons, as the bare bands' conductivity masses, averaged over each edge's carriers at 300 K", "program": "The DFT code and BoltzTraP2 26.3.1"}, "notes": ["A carrier's mass is the harmonic mean over directions.", "The distance to the next band is the least at one k-point, among the states within 0.1 eV of the edge.", "The masses are averaged over magnetic domains.", "Spin–orbit coupling on its heavy atoms can change the masses markedly.", "The moments are held in their order, which a real crystal may have lost at 300 K. Another order, even of nearly the same energy, can halve or double a heavy mass.", "Values are capped at 50 mₑ. A heavier mass is only rough, and the interpolation's noise can make it far too light.", "These masses can depend strongly on the U, and with the same U two codes differed by a quarter in one of our tests. Real carriers in such a crystal may hop as small polarons, which are left out.", "The remaining notes are on the crystal's structure and ground state.", "In our tests on five chlorides and bromides, the gap in r²SCAN with a U was up to 1.5 eV too narrow.", "r²SCAN+U+rVV10 can choose the wrong magnetic order, or give one to a crystal that really has none."], "caution": "Some of these results are doubtful; see the notes after them.", "structure": {"cell": {"a": 10.692, "b": 7.581, "c": 9.364, "beta": 97.63}, "sites": [["Li", "2a", 0, 0, 0], ["Tl", "2c", 0, 0, 0.5], ["Fe", "4i", 0.3917, 0, 0.2184], ["Br", "4i", 0.249, 0, 0.0067], ["Br", "4i", 0.3076, 0, 0.4371], ["Br", "8j", 0.0245, 0.2494, 0.2152]], "relaxed_in": "r²SCAN+U+rVV10 (U = 2.5 eV on Fe)", "starting_structure": "a calculated one from the Alexandria database"}, "values": {"electron_mass_mₑ": 28, "electron_masses_by_direction_mₑ": {"along a": 18, "along b": 26, "normal to the ab plane": "over 50"}, "electron_density_of_states_mass_mₑ": 15, "effective_density_of_conduction_states_at_300_K_per_cm3": 1.5e+21, "distance_to_the_next_conduction_band_of_its_spin_eV": 0.0, "hole_mass_mₑ": 4.4, "hole_masses_by_direction_mₑ": {"at 15° from [10−1]": 3.6, "along b": 4.3, "at 7° from [101]": 5.7}, "hole_density_of_states_mass_mₑ": 4.5, "effective_density_of_valence_states_at_300_K_per_cm3": 2.4e+20, "distance_to_the_next_valence_band_of_its_spin_eV": 0.0}, "ground_state": {"method": "r²SCAN+U+rVV10", "program": "dft", "energy_above_hull_meV_per_atom": 42, "magnetic_order": "antiferromagnetic"}, "notes_on_the_results": {"notes": ["Electrons: 17.7 mₑ along a, 26.5 along b and 86 normal to the ab plane, with a harmonic mean of 28.3. Their density-of-states mass, with all bands and valleys, is 15.3 mₑ. At the edge's own wavevector, the next band of its spin lies 0.02 eV higher. Among the states within 0.1 eV of the edge, that vertical distance falls to zero.", "The magnetic cell is twice as large as the crystal's primitive cell. That folds the bands, so the next band can be the same one, brought from another wavevector.", "The remaining notes are on the crystal's structure and ground state.", "In its magnetic order, a distortion shifts atoms by up to 0.01 Å, which is averaged out in the structure that is given."], "on_the_method": {"known_error": "We have no test on magnets or on bands as narrow as its electrons' and holes', whose masses depend strongly on the functional and the U, and whose real carriers often hop as small polarons."}}, "run_times": {"this_property": ["r²SCAN+U+rVV10 single point with band energies, 5 runs (24 atoms, 54 k-points, spin-polarised): from 41 s (bands at 79 k-points) to 5.9 min (bands at 320 k-points) on 16 vCPUs, summing to 13 min.", "BoltzTraP2, band interpolation and Boltzmann transport (24 atoms, 34 bands, 386 irreducible k-points): 9 s on 4 vCPUs (Intel Xeon).", "Together these used 3.4 vCPU-hours."]}}